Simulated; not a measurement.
{"formula": "Eu2SiO3Cl2", "space_group": "I4/m", "property": "phonon spectrum", "method": {"name": "harmonic phonons by finite displacements in r²SCAN", "program": "The DFT code for the forces and phonopy 4.13 for the interpolation, with our own scripts for the force constants and sums", "known_error": "In our tests of r²SCAN on magnetic insulators, mostly with a U, the highest optical frequency at Γ, without any longitudinal shift, was typically 1% from the measured one and at worst 35% (17 crystals), and the entropy, which lacks the spins' part, up to 22% too low (4)."}, "notes": ["The force constants are from frozen waves at 4 distinct wavevectors, on a superlattice that is at least 18 Å across.", "The LO–TO splitting is from Born charges and ε∞ found by perturbation theory with PBEsol+U, on the crystal as relaxed in PBEsol+U, with a U of 8.8 eV on Eu, so the longitudinal modes and the highest frequency are less sure than the rest.", "The optical frequencies at Γ are without the shift of the longitudinal modes.", "The sums over the modes are given whether or not the crystal survives to each temperature, and leave out anharmonicity, thermal expansion and the spins' part.", "An instability between the calculated wavevectors could be missed, as could a weak one to a uniform strain.", "The Debye temperature is that of a Debye spectrum with the same mean frequency, and can lie far from the usual one, which rests on the sound waves.", "The dispersion's lines are in the reciprocal axes of the conventional cell, and run from Γ up to the wave that doubles the primitive cell. A point with * is interpolated, which is least sure for the lowest branches, and can make a real mode imaginary. At ζ = 0 the longitudinal modes have their shift for that direction. Only the lowest and the highest modes are listed, and … stands for the rest.", "Wavevectors q are in the reciprocal axes of the conventional cell.", "The remaining notes are on the crystal's structure and ground state.", "r²SCAN can make the volume of a compound of divalent Eu 5% too small.", "r²SCAN puts europium's filled 4f states too high, so the real gap may be much wider than r²SCAN's.", "r²SCAN can choose the wrong magnetic order, or give one to a crystal that really has none."], "structure": {"cell": {"a": 11.147, "c": 9.49}, "sites": [["Eu", "16i", 0.082, 0.2503, 0.2274], ["Si", "8h", 0.3171, 0.4042, 0], ["O", "8h", 0.3357, 0.5512, 0], ["O", "16i", 0.1282, 0.7542, 0.353], ["Cl", "4d", 0, 0.5, 0.25], ["Cl", "4e", 0, 0, 0.204], ["Cl", "8h", 0.1012, 0.7491, 0]], "relaxed_in": "r²SCAN", "starting_structure": "a measured one from the Crystallography Open Database"}, "values": {"has_imaginary_modes": false, "highest_frequency_cm-1": 1062, "optical_frequencies_at_gamma_cm-1": [45, 45, 45, 58, 60, 66, 71, 79, 79, 80, 80, 80, 81, 89, 90, 93, 93, 95, 97, 99, 101, 101, 106, 107, 107, 112, 118, 119, 131, 145, 146, 146, 150, 151, 151, 155, 155, 167, 174, 174, 174, 174, 181, 186, 192, 192, 197, 197, 198, 206, 206, 207, 207, 224, 228, 228, 233, 241, 303, 303, 324, 340, 353, 359, 359, 360, 360, 407, 408, 428, 429, 450, 453, 453, 480, 480, 522, 538, 621, 621, 717, 882, 906, 906, 953, 987, 1007, 1012, 1022, 1022, 1044, 1044, 1052], "highest_longitudinal_frequency_at_gamma_cm-1": 1062, "frequencies_at_zone_boundary_cm-1": {"q = (1/2, 1/2, 0)": [24, 37, 41, 48, 52, 53, 55, 59, 61, 66, 73, 79, 82, 83, 83, 84, 85, 85, 89, 92, 93, 98, 101, 103, 106, 108, 110, 115, 116, 121, 123, 135, 142, 145, 146, 149, 152, 153, 156, 158, 163, 174, 175, 178, 180, 181, 186, 186, 192, 196, 198, 202, 204, 211, 211, 212, 220, 227, 234, 240, 241, 303, 308, 322, 340, 348, 350, 360, 361, 365, 407, 409, 433, 436, 450, 454, 470, 477, 488, 516, 540, 619, 631, 719, 885, 906, 915, 955, 987, 1006, 1007, 1025, 1028, 1043, 1054, 1058], "q = (0, 0, 1)": [26, 26, 31, 33, 47, 47, 51, 65, 69, 69, 75, 75, 80, 88, 88, 88, 88, 88, 89, 91, 95, 101, 101, 105, 108, 111, 111, 117, 121, 125, 127, 141, 144, 144, 146, 146, 148, 155, 157, 163, 164, 169, 169, 169, 169, 189, 189, 190, 195, 200, 202, 202, 206, 206, 212, 212, 216, 220, 225, 241, 241, 306, 306, 320, 348, 348, 348, 348, 348, 378, 408, 408, 430, 440, 452, 460, 460, 485, 485, 510, 543, 624, 624, 722, 882, 912, 912, 957, 987, 1008, 1008, 1012, 1045, 1050, 1050, 1052], "q = (1/2, 0, 1/2)": [33, 42, 45, 46, 54, 57, 57, 61, 62, 65, 69, 71, 74, 81, 83, 88, 89, 90, 90, 91, 94, 98, 103, 104, 109, 112, 113, 114, 116, 118, 121, 132, 145, 146, 150, 151, 154, 154, 156, 157, 166, 170, 176, 177, 178, 179, 188, 191, 193, 199, 200, 202, 205, 209, 211, 215, 219, 227, 232, 232, 237, 304, 305, 322, 344, 350, 353, 355, 358, 360, 407, 411, 430, 433, 450, 456, 462, 484, 484, 525, 539, 621, 622, 718, 881, 908, 909, 954, 987, 1012, 1017, 1024, 1029, 1046, 1052, 1058]}, "dispersion_cm-1": {"(ζ, 0, 0)": {"ζ = 0": [0, 0, 0, 45, 45, 45, 58, 60, 66, 71, 79, 80, 80, 80, 81, 81, 89, 90, 93, "…", 1012, 1022, 1022, 1044, 1052, 1062], "ζ = 1/2*": [22, 27, 37, 45, 45, 52, 61, 62, 64, 70, 74, 75, 76, 81, 84, "…", 1018, 1034, 1046, 1052, 1058], "ζ = 1": [26, 26, 31, 33, 47, 47, 51, 65, 69, 69, 75, 75, 80, 88, 88, 88, 88, 88, 89, 91, 95, "…", 1008, 1008, 1012, 1045, 1050, 1050, 1052]}, "(ζ, ζ, 0)": {"ζ = 0": [0, 0, 0, 45, 45, 45, 58, 60, 66, 71, 79, 80, 80, 80, 81, 81, 89, 90, 93, "…", 1012, 1022, 1022, 1044, 1052, 1062], "ζ = 1/4*": [17, 28, 38, 43, 46, 51, 56, 60, 66, 67, 75, 77, 80, 82, 82, "…", 1024, 1025, 1044, 1053, 1060], "ζ = 1/2": [24, 37, 41, 48, 52, 53, 55, 59, 61, 66, 73, 79, 82, 83, 83, "…", 1025, 1028, 1043, 1054, 1058]}, "(0, 0, ζ)": {"ζ = 0": [0, 0, 0, 45, 45, 45, 58, 62, 66, 71, 79, 79, 80, 80, 81, 82, 89, 90, 93, 93, 95, "…", 1012, 1022, 1022, 1044, 1044, 1052, 1056], "ζ = 1/2*": [31, 31, 43, 49, 50, 50, 59, 60, 67, 69, 69, 70, 72, 81, 86, 86, 89, 93, 95, 95, "…", 1014, 1017, 1017, 1047, 1047, 1050, 1052], "ζ = 1": [26, 26, 31, 33, 47, 47, 51, 65, 69, 69, 75, 75, 80, 88, 88, 88, 88, 88, 89, 91, 95, "…", 1008, 1008, 1012, 1045, 1050, 1050, 1052]}}, "density_of_states": {"bin_width_cm-1": 100, "percent_of_modes": [23, 30, 11, 9, 9, 2, 2, 1, 1, 4, 7]}, "mean_frequency_cm-1": 313, "mean_frequency_by_element_cm-1": {"Eu": 93, "Si": 589, "O": 479, "Cl": 146}, "debye_temperature_of_the_mean_frequency_K": 601, "widest_gap_cm-1": 159, "branch_groups": [{"branches": 61, "range_cm-1": [0, 243], "kinetic_energy_percent": {"Eu": 39, "Cl": 39, "O": 17}}, {"branches": 2, "range_cm-1": [303, 308], "kinetic_energy_percent": {"O": 98}}, {"branches": 1, "range_cm-1": [320, 324], "kinetic_energy_percent": {"O": 98}}, {"branches": 6, "range_cm-1": [340, 378], "kinetic_energy_percent": {"O": 87, "Si": 10}}, {"branches": 2, "range_cm-1": [407, 411], "kinetic_energy_percent": {"O": 95}}, {"branches": 2, "range_cm-1": [428, 440], "kinetic_energy_percent": {"O": 71, "Si": 28}}, {"branches": 5, "range_cm-1": [450, 488], "kinetic_energy_percent": {"O": 69, "Si": 30}}, {"branches": 2, "range_cm-1": [510, 545], "kinetic_energy_percent": {"O": 65, "Si": 35}}, {"branches": 2, "range_cm-1": [619, 631], "kinetic_energy_percent": {"Si": 69, "O": 31}}, {"branches": 1, "range_cm-1": [717, 722], "kinetic_energy_percent": {"Si": 84, "O": 15}}, {"branches": 1, "range_cm-1": [881, 885], "kinetic_energy_percent": {"O": 80, "Si": 20}}, {"branches": 2, "range_cm-1": [906, 922], "kinetic_energy_percent": {"O": 71, "Si": 29}}, {"branches": 1, "range_cm-1": [953, 957], "kinetic_energy_percent": {"O": 70, "Si": 30}}, {"branches": 1, "range_cm-1": [987, 987], "kinetic_energy_percent": {"O": 82, "Si": 18}}, {"branches": 7, "range_cm-1": [1006, 1062], "kinetic_energy_percent": {"O": 67, "Si": 33}}], "zero_point_energy_meV_per_atom": 58.2, "vibrational_free_energy_meV_per_atom": {"50 K": 58, "100 K": 54, "200 K": 38, "298 K": 13, "600 K": -101, "1000 K": -307}, "vibrational_entropy_J_per_K_mol_atoms": {"50 K": 3.7, "100 K": 10.1, "200 K": 20.5, "298 K": 28.0, "600 K": 43.2, "1000 K": 55.3}, "isochoric_heat_capacity_J_per_K_mol_atoms": {"50 K": 6.4, "100 K": 12.2, "200 K": 17.5, "298 K": 20.0, "600 K": 23.1, "1000 K": 24.2}, "isochoric_specific_heat_at_298_K_J_per_g_K": 0.355, "mean_on_site_force_constant_N_per_m": {"Eu": 97, "Si": 732, "O": 304, "Cl": 52}, "rms_displacement_along_one_axis_at_298_K_Å": {"Eu": 0.103, "Si": 0.077, "O": 0.099, "Cl": 0.15}, "rms_displacement_along_one_axis_at_0_K_Å": {"Eu": 0.038, "Si": 0.041, "O": 0.058, "Cl": 0.064}, "rms_displacement_by_axis_at_298_K_Å": {"Eu": {"c": 0.119, "perpendicular to c": 0.094}, "Si": {"c": 0.083, "perpendicular to c": 0.073}, "O": {"c": 0.105, "perpendicular to c": 0.096}, "Cl": {"c": 0.182, "perpendicular to c": 0.131}}}, "ground_state": {"method": "r²SCAN", "program": "dft", "energy_above_hull_meV_per_atom": 0, "magnetic_order": "ferromagnetic"}, "notes_on_the_results": {"notes": ["The zone's boundary is listed only where a wave doubles the cell. The softest mode there has 74% of its kinetic energy on Eu and 13% on Cl, and moves the atoms mostly along c.", "The forces are those of its calculated ferromagnetic order at 0 K."]}, "run_times": {"this_property": ["r²SCAN single point, 118 runs (spin-polarised): from 97 s (32 atoms, 128 k-points) to 15 min (64 atoms, 64 k-points) on 16 vCPUs, summing to 12 h.", "PBEsol+U single point (32 atoms, 3×3×3 k-mesh, spin-polarised): 17 s on 4 vCPUs (AMD EPYC).", "PBEsol+U single point (32 atoms, 4×4×4 k-mesh, spin-polarised): 12 s on 16 vCPUs (AMD EPYC).", "PBEsol+U relaxation (32 atoms, 3×3×3 k-mesh, spin-polarised, 5 steps): 11 s on 16 vCPUs (AMD EPYC).", "PBEsol+U single point with band energies, 2 runs (32 atoms, 4×4×4 k-mesh, spin-polarised): 15 s (bands at 3 k-points) and 21 s (bands at 27 k-points) on 16 vCPUs (AMD EPYC).", "PBEsol+U DFPT permittivity and Born charges with their ground state (32 atoms, 3×3×3 k-mesh, further k-points of its own for the field's response, spin-polarised): 2.0 min on 16 vCPUs (Intel Xeon).", "phonopy, phonon spectrum and thermal properties from given force constants (32 atoms): 14 s on 4 vCPUs (AMD EPYC).", "phonopy, phonon density of states from given force constants (32 atoms): 6 s on 4 vCPUs (AMD EPYC).", "phonopy, phonon dispersion from given force constants (32 atoms): 2 s on 4 vCPUs (AMD EPYC).", "Together these used 191 vCPU-hours."]}}